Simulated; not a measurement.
{"formula": "Sr2PdPt3Si4", "space_group": "P-4m2", "property": "orbital make-up of the electronic states", "method": {"name": "r²SCAN, with Löwdin's projections of the states", "program": "our DFT code", "known_error": "In our tests on 61 crystals, our DFT code and VASP agreed within 0.05 eV on a centre and 1 point on a share nine times in ten, but another choice of orbitals often changes a share by 10 to 60% of itself, and typically moves a centre by 0.1 eV, or by 0.3 for an early metal's d and 0.7 for a metal's p."}, "notes": ["Our DFT code projects the states on free atoms' orbitals, made orthogonal by Löwdin's method, and our own script averages over energy, so counts and shares are approximate.", "A shell's centre is the mean energy of the middle 80% of its filled states, over all its element's atoms, and its marks are the means around their 10% and 90% points. Its count includes its share of the bonds, so a formally empty shell has one too.", "Energies are from the Fermi level, and states are counted down to −12 eV, or −17 for Si 3p. A shell may have gaps between its marks, so its centre is a mean and needn't be a level. Weight in a distant band can pull a mark far out, and the centre too.", "Densities of states are of both spins, and are converged to about 5%, except beside narrow peaks and in dips. Those at the Fermi level are averaged over about 0.1 eV, so beside a steep edge they take in its tail.", "The rest of the states lies in shells that aren't named, such as most elements' outer s, or in no orbital, as between the atoms. Most metals' empty p shells aren't projected on, so their neighbours' counts and shares take in part of that weight.", "The empty d shell of Sr is projected on for the shares, and not for the counts.", "The d shell of Sr is wide enough to take in part of the neighbours' states, so its weight at the Fermi level can be too high.", "These states are calculated without spin–orbit coupling, which would split Pt 5d."], "values": {"filled_shells": {"Pd 4d": {"electrons_per_atom": 9.3, "centre_eV": -3.82, "lower_mark_eV": -5.6, "upper_mark_eV": -2.1}, "Pt 5d": {"electrons_per_atom": 9.0, "centre_eV": -4.17, "lower_mark_eV": -6.1, "upper_mark_eV": -2.2}, "Si 3p": {"electrons_per_atom": 3.0, "centre_eV": -3.63, "lower_mark_eV": -6.6, "upper_mark_eV": -0.5}}, "states_at_the_fermi_level_per_eV_per_atom": 0.42, "mean_states_per_eV_per_atom_in_ranges_from_the_fermi_level": {"−1.5 to 0 eV": 0.46, "−0.3 to 0 eV": 0.5, "0 to 0.3 eV": 0.39, "0 to 1.5 eV": 0.36}, "shares_at_the_fermi_level_percent": {"Si 3p": 40, "Sr 4d": 20, "Pt 5d": 19, "Pd 4d": 7, "the rest": 14}, "states_at_the_fermi_level_per_eV_per_atom_of_its_element": {"Sr 4d": 0.42, "Pd 4d": 0.3, "Pt 5d": 0.26, "Si 3p": 0.42}}, "structure": {"cell": {"a": 4.304, "c": 9.901}, "sites": [["Sr", "2g", 0, 0.5, 0.2542], ["Pd", "1a", 0, 0, 0], ["Pt", "1b", 0.5, 0.5, 0], ["Pt", "2g", 0, 0.5, 0.6219], ["Si", "1c", 0.5, 0.5, 0.5], ["Si", "1d", 0, 0, 0.5], ["Si", "2g", 0, 0.5, 0.8742]], "relaxed_in": "r²SCAN", "starting_structure": "a calculated one from the Alexandria database"}, "ground_state": {"method": "r²SCAN", "program": "our DFT code", "energy_above_hull_meV_per_atom": 1, "magnetic_order": "none"}, "notes_on_the_results": {"notes": ["Within 1.5 eV of the Fermi level the density of states, per eV and atom and averaged over about 0.1 eV, is highest (0.65) at −0.60 eV. It stays above half of that from −2.03 to +1.18 eV, which reaches beyond those 1.5 eV. Within 1.5 eV of the Fermi level it is lowest (0.31) at +1.25 eV."]}, "run_times": {"this_property": ["Our DFT code, r²SCAN single point with density of states, 2 runs (10 atoms, 256 k-points, 1,575-point k-mesh for the density of states): 22 to 24 s each on 16 vCPUs (AMD EPYC).", "Of these, the runs added for the analysis of the shells (methods run: r²SCAN) used 5.9 vCPU-minutes.", "Of these, the runs added for the analysis of the Fermi level (methods run: r²SCAN) used 6.4 vCPU-minutes.", "A calculation may also rest on runs that weren't added for it."]}}